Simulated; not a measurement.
{"material": "Ag", "space_group": "Fm-3m (225)", "method": "Plane-wave PAW DFT in our DFT code, on a perfect, fully ordered crystal, which may really be disordered, or stable only at another pressure or temperature. The main method, r²SCAN, relaxed it at 0 K within its space group, and searched its primitive cell for a lower electronic or magnetic state. Its Fermi surface is in r²SCAN, PBEsol, LAK (the meta-GGA of Lebeda, Aschebrock and Kümmel), HSE06 and r²SCAN with spin–orbit coupling, all from that structure and any moments, with no further search. Spin–orbit coupling is left out unless it's named. The interpolated bands were cut into sheets at a row of energies, for a thermal mean at 295 K, and Chambers's formula was summed over the electrons' semiclassical orbits on them, without magnetic breakdown. Except in any section on phonons, the scattering isn't calculated. Every state is assumed to have either the same mean free path λ or the same relaxation time, whose size then cancels from the weak-field Hall coefficient.", "definitions": "The Hall tensor R is that of E = (R B) × J, and is negative for electrons. Its mean is a third of its trace. The Hall density is 1/|eR|, from that mean, and counts the carriers only for a single round pocket. ρλ is the resistivity times an equal path, and its mean is that of the mean conductivity. The Hall mobility is the size of the mean R over the mean resistivity, so in an anisotropic metal it mixes directions. It's left out where the anisotropy is extreme, or puts it above the mobility for every choice of axes. The ballistic conductance is per area of the named plane. x lies along a, y in the plane of a and b, and z at right angles to both.", "tests": "Our tests, as shares of a Hall tensor's largest component (or of 0.5e-10 m³/C, if that is more), for assumed scattering: in the main method, finer meshes and sheets moved about 4,000 metals' tensors at 0 K by a median 0.3%, about one in 100 by over 10%, and the worst by 56%. Our own sum over the triangles stands in for the orbits where the usual sheets failed, where ρλ differs over tenfold between directions, or where the tensors at 0 and 295 K lie very far apart. In PBEsol, VASP with BoltzTraP2 repeated 131 cells of up to 8 atoms within a median 2.5% for equal paths and 5% for equal times, though a tenth were over about 20% off, and the worst 73%. The finer settings moved the mean transverse magnetoresistance at 100 T nm by a median 0.3% of itself and up to 20%, where it's over 0.001%. HSE06's k-mesh is twice as coarse as the others', and neither it nor the phonons' meshes were tested.", "lab_check": "Our Hall coefficients missed their lab check, which was fixed beforehand for equal paths. In 16 nonmagnetic elements at room temperature, the main method's differed from the measured ones by a median 59%, and had the wrong sign in 5 of the 14 that aren't near zero. For equal times they differed by 41%, with one of those signs wrong and another value near zero, and with the phonons' own scattering by 24% (in 15), with none wrong. Most of the measurements were taken at second hand, and one doubtful one was left out.", "series": ["Elemental metals: Hall coefficients"], "with_the_phonons'_scattering": {"method": "The linearised Boltzmann equation was solved at 295 K, at each functional's own 0 K lattice and without spin–orbit coupling, with harmonic phonons and their couplings from density-functional perturbation theory. It leaves out thermal expansion, anharmonicity, defects and all other scattering. The mean free path is ρλ over the resistivity, averaged over three axes.", "by_method": {"r²SCAN": {"Hall_coefficient_1e-10_m3_C": -0.853, "resistivity_uohm_cm": 1.73, "mean_free_path_nm": 49.1, "Hall_mobility_cm2_V_s": 49.0, "cell_lengths_A": [4.105, 4.105, 4.105]}, "PBEsol": {"Hall_coefficient_1e-10_m3_C": -0.749, "resistivity_uohm_cm": 1.6, "mean_free_path_nm": 52.3, "Hall_mobility_cm2_V_s": 47.0, "cell_lengths_A": [4.054, 4.054, 4.054]}, "RPBE": {"Hall_coefficient_1e-10_m3_C": -0.955, "resistivity_uohm_cm": 2.15, "mean_free_path_nm": 41.4, "Hall_mobility_cm2_V_s": 44.0, "cell_lengths_A": [4.211, 4.211, 4.211]}}, "the_resistivity's_lab_check": "This method passed its lab check on elemental metals. At room temperature the main method differed from the measured phonon-limited resistivities of 7 nonmagnetic cubic metals by 8% on average (6 too low), and gave no value for one hexagonal one. In the one magnet, whose scattering by spins it leaves out, it was 55% too low. It differed from less certain values for Ru by 13% on average (all too low)."}, "Hall_coefficient_at_295_K_for_assumed_scattering_1e-10_m3_C": {"r²SCAN": {"equal_mean_free_paths": -0.716, "equal_relaxation_times": -0.857}, "PBEsol": {"equal_mean_free_paths": -0.67, "equal_relaxation_times": -0.812}, "LAK": {"equal_mean_free_paths": -0.733, "equal_relaxation_times": -0.876}, "HSE06": {"equal_mean_free_paths": -0.695, "equal_relaxation_times": -0.846}, "r²SCAN with spin–orbit coupling": {"equal_mean_free_paths": -0.71, "equal_relaxation_times": -0.852}}, "its_mean_for_equal_paths": {"sign": "All 5 methods with a value have it negative, though they share that assumption.", "range_across_methods_1e-10_m3_C": 0.063, "as_percent_of_their_mean_size": 8.9}, "from_that_mean": {"r²SCAN": {"sign": "as of electrons", "Hall_density_1e22_per_cm3": 8.72, "Hall_density_per_atom": 1.51, "Hall_mobility_for_each_nm_of_path_cm2_V_s": 0.84}, "PBEsol": {"sign": "as of electrons", "Hall_density_1e22_per_cm3": 9.32, "Hall_density_per_atom": 1.61, "Hall_mobility_for_each_nm_of_path_cm2_V_s": 0.784}, "LAK": {"sign": "as of electrons", "Hall_density_1e22_per_cm3": 8.51, "Hall_density_per_atom": 1.47, "Hall_mobility_for_each_nm_of_path_cm2_V_s": 0.861}, "HSE06": {"sign": "as of electrons", "Hall_density_1e22_per_cm3": 8.98, "Hall_density_per_atom": 1.55, "Hall_mobility_for_each_nm_of_path_cm2_V_s": 0.813}, "r²SCAN with spin–orbit coupling": {"sign": "as of electrons", "Hall_density_1e22_per_cm3": 8.79, "Hall_density_per_atom": 1.52, "Hall_mobility_for_each_nm_of_path_cm2_V_s": 0.834}}, "by_band_in_r²SCAN_for_equal_paths": {"about": "The bands near the Fermi level, upwards in energy, but for those with next to no part. Two that a screw axis sticks together on a face of the zone count as one.", "bands": [{"percent_of_the_conductivity": 100.0, "part_of_the_mean_Hall_coefficient_1e-10_m3_C": -0.716}]}, "magnetoresistance": {"about": "The rise of the resistivity in a field, in % and to no finer than 0.001, for equal paths. It depends only on the field times the path. A mean is over fields and currents along x, y and z. These values have no lab check.", "transverse_mean": {"r²SCAN": {"100 T nm": 0.042, "1000 T nm": 2.1}, "PBEsol": {"100 T nm": 0.04, "1000 T nm": 2.3}, "LAK": {"100 T nm": 0.042, "1000 T nm": 2.1}, "HSE06": {"100 T nm": 0.041, "1000 T nm": 2.2}, "r²SCAN with spin–orbit coupling": {"100 T nm": 0.042, "1000 T nm": 2.2}}, "longitudinal_mean": {"r²SCAN": {"100 T nm": 0.082, "1000 T nm": 4.2}, "PBEsol": {"100 T nm": 0.082, "1000 T nm": 4.7}, "LAK": {"100 T nm": 0.082, "1000 T nm": 4.0}, "HSE06": {"100 T nm": 0.082, "1000 T nm": 4.3}, "r²SCAN with spin–orbit coupling": {"100 T nm": 0.082, "1000 T nm": 4.2}}}, "Fermi_surface": {"r²SCAN": {"rho_lambda_1e-16_ohm_m2": 8.51, "mean_speed_1e5_m_s": 15.1, "ballistic_conductance_1e15_S_m2": {"(001)": 0.856, "(110)": 0.907, "(111)": 0.865}}, "PBEsol": {"rho_lambda_1e-16_ohm_m2": 8.54, "mean_speed_1e5_m_s": 14.3, "ballistic_conductance_1e15_S_m2": {"(001)": 0.851, "(110)": 0.904, "(111)": 0.861}}, "LAK": {"rho_lambda_1e-16_ohm_m2": 8.51, "mean_speed_1e5_m_s": 15.3, "ballistic_conductance_1e15_S_m2": {"(001)": 0.855, "(110)": 0.907, "(111)": 0.868}}, "HSE06": {"rho_lambda_1e-16_ohm_m2": 8.54, "mean_speed_1e5_m_s": 16.8, "ballistic_conductance_1e15_S_m2": {"(001)": 0.849, "(110)": 0.904, "(111)": 0.866}}, "r²SCAN with spin–orbit coupling": {"rho_lambda_1e-16_ohm_m2": 8.52, "mean_speed_1e5_m_s": 15.1, "ballistic_conductance_1e15_S_m2": {"(001)": 0.855, "(110)": 0.907, "(111)": 0.865}}}, "at_0_K": {"Hall_coefficient_1e-10_m3_C": {"r²SCAN": {"equal_mean_free_paths": -0.714, "equal_relaxation_times": -0.857}}, "largest_change_of_a_component_with_finer_meshes_and_sheets_in_r²SCAN": {"equal_mean_free_paths": {"1e-10_m3_C": 0.0, "percent_of_the_largest_component": 0.0}, "equal_relaxation_times": {"1e-10_m3_C": 0.0, "percent_of_the_largest_component": 0.0}}}, "copper_calculated_likewise": {"Hall_coefficient_at_295_K_1e-10_m3_C": {"with_the_phonons'_scattering": {"r²SCAN": -0.399, "PBEsol": -0.389, "RPBE": -0.477}, "equal_mean_free_paths": {"r²SCAN": -0.357, "PBEsol": -0.358, "LAK": -0.35, "HSE06": -0.375}, "equal_relaxation_times": {"r²SCAN": -0.452, "PBEsol": -0.453, "LAK": -0.444, "HSE06": -0.472}}, "transverse_magnetoresistance_at_100_T_nm_percent": {"r²SCAN": 0.027, "PBEsol": 0.027, "LAK": 0.027, "HSE06": 0.028}}, "structure_in_r²SCAN": {"conventional_cell": {"lengths_A": [4.105, 4.105, 4.105], "angles_deg": [90.0, 90.0, 90.0]}, "primitive_vectors_A": [[0.0, 2.0525, 2.0525], [2.0525, 0.0, 2.0525], [2.0525, 2.0525, 0.0]], "fractional_sites": [["Ag", 0.0, 0.0, 0.0]]}, "run_times": ["r²SCAN relaxation of the crystal, with a search for lower electronic states, in our DFT code (1 atoms): 15 s on 16 vCPUs (AMD EPYC).", "r²SCAN Fermi sheets at 295 K, with their orbits in a magnetic field, in our DFT code (1 atoms): 13 s on 16 vCPUs (AMD EPYC).", "r²SCAN Fermi sheets at 0 K, with their orbits in a magnetic field, in our DFT code, 2 runs (1 atoms): 7 to 11 s each on 16 vCPUs (AMD EPYC, Intel Xeon).", "PBEsol Fermi sheets at 295 K, with their orbits in a magnetic field, in our DFT code (1 atoms): 32 s on 16 vCPUs (Intel Xeon).", "LAK Fermi sheets at 295 K, with their orbits in a magnetic field, in our DFT code (1 atoms): 14 s on 16 vCPUs (AMD EPYC).", "HSE06 Fermi sheets at 295 K, with their orbits in a magnetic field, in our DFT code (1 atoms): 55 s on 16 vCPUs (Intel Xeon).", "r²SCAN with spin–orbit coupling Fermi sheets at 295 K, with their orbits in a magnetic field, in our DFT code (1 atoms): 71 s on 16 vCPUs (Intel Xeon).", "r²SCAN phonons and their Hall coefficient, in our DFT code (1 atoms): 248 s on 32 vCPUs (Intel Xeon).", "PBEsol relaxation of the crystal, with a search for lower electronic states, in our DFT code (1 atoms): 13 s on 32 vCPUs (AMD EPYC).", "PBEsol phonons and their Hall coefficient, in our DFT code (1 atoms): 51 s on 32 vCPUs (AMD EPYC).", "RPBE relaxation of the crystal, with a search for lower electronic states, in our DFT code (1 atoms): 10 s on 32 vCPUs (AMD EPYC).", "RPBE phonons and their Hall coefficient, in our DFT code (1 atoms): 48 s on 32 vCPUs (AMD EPYC)."]}